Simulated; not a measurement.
{"formula": "LiIr3", "space_group": "Imm2", "property": "electric field gradients and quadrupole couplings", "method": {"name": "r²SCAN", "program": "dft", "known_error": "These runs use's own PAW data, which differ from the ground state's."}, "notes": ["The gradients are for atoms at rest. Vzz is the tensor's principal value of largest size. A coupling is the size of eQVzz/h, for the isotope's tabulated quadrupole moment Q (Stone, IAEA, INDC(NDS)-0833, 2021). A site's number counts its element's sites in the structure's order.", "Spin–orbit coupling is left out, which can move the gradients at and beside Ir. In our tests it moved some heavy elements' by next to nothing, and Bi's in Bi₂Se₃ by over half."], "caution": "Some of these results are doubtful; see the notes after them.", "structure": {"cell": {"a": 2.676, "b": 8.703, "c": 4.67}, "sites": [["Li", "2a", 0, 0, 0], ["Ir", "2b", 0, 0.5, 0.0165], ["Ir", "4d", 0, 0.2403, 0.3246]], "relaxed_in": "r²SCAN", "starting_structure": "a measured one from the Crystallography Open Database"}, "values": {"sites": {"Li": {"Vzz_1e21_V_per_m2": 0.11, "asymmetry": 0.06, "isotope": "7Li", "quadrupole_coupling_size_MHz": 0.109, "highest_NQR_line_MHz": 0.055}, "Ir1": {"Vzz_1e21_V_per_m2": -15.0, "asymmetry": 0.13, "Vzz_axis": "along b", "isotope": "191Ir", "quadrupole_coupling_size_MHz": 297, "highest_NQR_line_MHz": 149}, "Ir2": {"Vzz_1e21_V_per_m2": -7.71, "asymmetry": 0.05, "Vzz_axis": "at 87° to its shortest bond (to Li)", "isotope": "191Ir", "quadrupole_coupling_size_MHz": 152, "highest_NQR_line_MHz": 76.1}}}, "ground_state": {"method": "r²SCAN", "program": "dft", "energy_above_hull_meV_per_atom": 0, "magnetic_order": "none"}, "notes_on_the_results": {"notes": ["By Löwdin's projections in the DFT code, Ir1's d orbitals hold 7.98 electrons, and dxy + dx²−y² − (dxz + dyz)/2 − dz² is +0.22, with z along the axis of Vzz; Ir2's d orbitals hold 7.93 electrons, and dxy + dx²−y² − (dxz + dyz)/2 − dz² is +0.15, with z along the axis of Vzz. These counts move charge from anions to cations, so they compare only between sites with like neighbours, and to about 0.03 electron. A positive imbalance makes Vzz more positive, but uneven p orbitals, which aren't counted, often outweigh it.", "The gradient at Ir1 and Ir2 is less sure than the known error says.", "At Li, a coarser mesh of k-points may change the gradient by up to a quarter, or by 0.04 × 10²¹ V/m² where it is small."]}, "run_times": {"this_property": ["r²SCAN single point with electric field gradients (4 atoms, 18,432 k-points): 6.9 min on 4 vCPUs (Intel Xeon).", "r²SCAN single point with electric field gradients on a coarser k-mesh as a check (4 atoms, 7,776 k-points): 59 s on 4 vCPUs (Intel Xeon).", "r²SCAN single point (4 atoms, 4,096 k-points): 38 s on 4 vCPUs (AMD EPYC).", "Together these used 34 vCPU-minutes."]}}